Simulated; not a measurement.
{"formula": "Cd4BeS5", "space_group": "I-4", "property": "piezoelectric response", "method": {"name": "r²SCAN, from the Berry phases and stresses of strained cells, the Born charges and the vibrations at Γ, at 0 K", "program": "dft", "known_error": "In our tests of r²SCAN on three crystals like wurtzite, d₃₃ was 2 to 20% from the measured one, and a soft crystal's coefficients, or those whose electrons' and atoms' parts largely cancel, can be much further off."}, "notes": ["The coefficients are the independent ones of one domain, in Voigt's notation, with x along a and y in the plane of a and b. e is for a held strain, and d for a free crystal.", "The remaining notes are on the crystal's structure and ground state.", "The gap in r²SCAN is typically 20 to 30% too narrow, by our tests."], "structure": {"cell": {"a": 8.922, "c": 5.691}, "sites": [["Cd", "8g", 0.1045, 0.2902, 0.4999], ["Be", "2a", 0, 0, 0], ["S", "2c", 0, 0.5, 0.25], ["S", "8g", 0.0837, 0.8217, 0.786]], "relaxed_in": "r²SCAN", "starting_structure": "a calculated one, made by putting other elements into a structure from the Materials Project or the Crystallography Open Database and relaxing it with the learned potential PET-OMat"}, "values": {"largest_longitudinal_e_C_per_m2": 0.31, "largest_longitudinal_d_pC_per_N": 4.8, "largest_shear_d_pC_per_N": 8.3, "size_of_hydrostatic_d_pC_per_N": 0.0, "largest_longitudinal_g_mV_m_per_N": 57.4, "largest_thickness_coupling_k2_percent": 1.1, "largest_shear_thickness_coupling_k2_percent": 2.7, "largest_clamped_film_e31f_C_per_m2": 0.29, "largest_harvesting_figure_GPa": 1.0, "e_C_per_m2": {"e14": 0.22, "e15": 0.15, "e31": 0.17, "e36": 0.21}, "d_pC_per_N": {"d14": 6.9, "d15": 4.6, "d31": 2.6, "d36": 6.3}, "elastic_constants_GPa": {"C11": 90.8, "C12": 49.8, "C13": 57.4, "C33": 87.2, "C44": 32.2, "C66": 25.7, "C16": 9.2}}, "ground_state": {"method": "r²SCAN", "program": "dft", "energy_above_hull_meV_per_atom": 25, "magnetic_order": "none"}, "notes_on_the_results": {"notes": ["The longitudinal e is largest in size along (x, y, z) = (0.73, 0.37, 0.58), at +0.31 C/m². Of that, −0.71 comes from the electrons with the atoms held, and +1.02 from the atoms' shifts.", "A plate's most nearly longitudinal thickness vibration has a coupling k² of up to 1.1%, with the plate's normal along (x, y, z) = (0.73, 0.38, 0.57). Along it, the static permittivity with the cell held is 9.1, and the stiffness against stretching is 110 GPa. A shear thickness vibration's k² is up to 2.7%, with the normal along (x, y, z) = (0.88, 0.47, 0.00). Its motion is along (x, y, z) = (0.00, 0.00, 1.00), with an e of 0.27 C/m² in size and a stiffness at zero field of 32.2 GPa. The static permittivity along that normal is 9.1.", "In a film that its substrate holds in the plane, the transverse coefficient e₃₁,f, which is the charge on its faces for a stretch in the plane, is up to 0.29 C/m² in size, with the film's normal along (x, y, z) = (0.74, 0.36, 0.57). With that normal, e₃₁,f is −0.29 C/m² for a stretch along (x, y, z) = (0.14, 0.74, −0.66), against −0.27 for one across that. Of the −0.29, +0.65 comes from the electrons with the atoms held, and −0.94 from the atoms' shifts. The harvesting figure e₃₁,f²/ε is up to 1.0 GPa, with the normal along (x, y, z) = (0.74, 0.36, 0.57), where the film's relative permittivity is 9.2.", "In size, the largest longitudinal d is 4.8 pC/N, along (x, y, z) = (0.73, 0.37, 0.58). The largest voltage coefficient g of a plate with electrodes on its faces, which is d over the free crystal's permittivity, both along its normal, is 57.4 mV m/N, along (x, y, z) = (0.73, 0.37, 0.58). The largest shear coefficient of any cut is 8.3 pC/N in size, with the field along (x, y, z) = (0.29, 0.96, 0.00), and the shear in the plane normal to the field. The crystal isn't polar, so an equal pressure on all sides gives no polarisation."]}, "run_times": {"this_property": ["r²SCAN DFPT Γ-point phonons, permittivity and Born charges with their ground state (10 atoms, 81 k-points, further k-points of its own for the field's response): 49 s on 16 vCPUs (AMD EPYC).", "r²SCAN single point with Berry-phase polarisation, 5 runs (10 atoms, 5×5×5 k-mesh): 30 to 62 s each on 4 vCPUs (AMD EPYC), summing to 3.9 min.", "Together these used 29 vCPU-minutes."]}}